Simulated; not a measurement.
{"formula": "CaPdPtSi2", "space_group": "I-4m2", "property": "plasma frequency and Fermi velocity", "method": {"name": "r²SCAN", "program": "The DFT code and BoltzTraP2 26.3.1", "known_error": "In our tests on 28 metals, its plasma frequencies missed the measured ones by 13% in the median and were mostly too high, most of all in the magnets Fe and FeSn, at 1.7 and 2.6 times the measured."}, "notes": ["BoltzTraP2 interpolated the bands from 264 irreducible k-points. The sums over the Fermi surface are at 300 K, without spin–orbit coupling. The plasma frequency is Drude's, unscreened. All electrons are taken to have one mean free path λ, which isn't calculated. Correlations that make electrons heavier are left out."], "values": {"plasma_frequency_eV": 5.16, "rms_fermi_velocity_1e5_m_per_s": 6.0, "resistivity_times_mean_free_path_1e-16_ohm_m2": 11.8, "lowest_plasma_frequency_eV": 5.14, "highest_plasma_frequency_eV": 5.2, "resistivity_times_mean_free_path_along_best_axis_1e-16_ohm_m2": 11.2, "resistivity_times_mean_free_path_along_worst_axis_1e-16_ohm_m2": 13.2}, "structure": {"cell": {"a": 4.196, "c": 9.862}, "sites": [["Ca", "2a", 0, 0, 0], ["Pd", "2c", 0, 0.5, 0.25], ["Pt", "2d", 0, 0.5, 0.75], ["Si", "4e", 0, 0, 0.3779]], "relaxed_in": "r²SCAN", "starting_structure": "a calculated one from the Alexandria database"}, "ground_state": {"method": "r²SCAN", "program": "dft", "energy_above_hull_meV_per_atom": 19, "magnetic_order": "none"}, "notes_on_the_results": {"notes": ["The plasma frequency is 5.14 eV in the ab plane and 5.20 along c, with a root mean square of 5.16. On their own k-mesh, these sums have 0.49 states per eV and atom at the Fermi level.", "The resistivity times λ is 11.2 × 10⁻¹⁶ Ω m² in the ab plane and 13.2 along c, with a harmonic mean of 11.8."]}, "run_times": {"this_property": ["r²SCAN single point with band energies, 3 runs (5 atoms, 512 k-points): from 11 s (bands at 89 k-points) to 29 s (bands at 320 k-points) on 4 vCPUs (AMD EPYC), summing to 57 s.", "BoltzTraP2, band interpolation and Boltzmann transport, 2 runs (5 atoms, 4 bands): 7 s (89 irreducible k-points) and 7 s (264 irreducible k-points) on 4 vCPUs (AMD EPYC).", "Together these used 4.7 vCPU-minutes."]}}